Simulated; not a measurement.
{"formula": "SnNb2O6", "space_group": "C2/c", "property": "an insulator's gap by GW with its levels iterated, and r²SCAN's screening held", "method": {"name": "evGW₀, starting from the crystal as relaxed in r²SCAN", "program": "VASP 6.6.1; our DFT code", "as_run": ["evGW₀, by VASP on top of our DFT code's G₀W₀, on the structure that r²SCAN relaxed in our DFT code, without spin–orbit coupling or phonons. The levels in G are iterated, while the orbitals and the screening stay r²SCAN's."], "by_quantity": ["band gap, least direct gap: evGW₀"], "in_general": "The quasiparticle levels are put back into the Green's function until they reproduce themselves, while the orbitals and the screening stay r²SCAN's. That suits s and p semiconductors, and fails where r²SCAN's bands are poor. Spin–orbit coupling and phonons are left out. On nine simple solids it missed measured gaps, with phonons' effect removed, by 0.1 eV on average and 0.4 at worst. Our DFT code calculates the first step and VASP the further cycles. Our own scripts extrapolate the first step in plane waves and k-points, add the cycles' change, and interpolate onto denser bands."}, "notes": ["evGW₀, by VASP on top of our DFT code's G₀W₀, on the structure that r²SCAN relaxed in our DFT code, without spin–orbit coupling or phonons. The levels in G are iterated, while the orbitals and the screening stay r²SCAN's."], "structure": {"cell": {"a": 17.168, "b": 4.892, "c": 5.586, "beta": 91.4}, "sites": [["Sn", "4e", 0, 0.2273, 0.25], ["Nb", "8f", 0.1699, 0.2407, 0.6749], ["O", "8f", 0.0729, 0.0804, 0.5931], ["O", "8f", 0.1435, 0.4605, 0.9267], ["O", "8f", 0.2192, 0.0607, 0.3508]], "relaxed_in": "r²SCAN", "starting_structure": "a measured one from the Crystallography Open Database"}, "values": {"band_gap_by_evGW₀_in_eV": 3.29, "least_direct_gap_by_evGW₀_in_eV": 3.42}, "notes_on_the_results": {"notes": ["Band gap by evGW₀: 3.29 eV, indirect, from the zone-boundary point k = (1, 0, 0) to a point near k = (0.98, 0.27, −0.14). The least direct gap is 3.42 eV, at a point near k = (1, 0.19, −0.08). Here k is in the reciprocal axes of the conventional cell.", "Between the two edge states r²SCAN gives a gap of 1.93 eV, one step of GW from it gives 3.07 and evGW₀ gives 3.29.", "One step keeps only the share Z of the correction, 0.78 at the top and 0.77 at the bottom, and iterating the levels restores part of the rest.", "Convergence: the first step is our DFT code's, extrapolated in its k-mesh and basis, with a remainder that is fitted to higher cutoffs in small cells. What the cycles add to it is VASP's, on 15 k-points with the screening cut off at 100 eV. The numerical error is about ±0.09 eV, its largest part from the first step's extrapolations.", "Spin–orbit coupling changes r²SCAN's gap by under 0.02 eV, which isn't included."], "on_the_method": {"caveats": ["The numerical error is about ±0.09 eV, its largest part from the first step's extrapolations."], "uncertainty_of_the_calculation": {"band gap": "0.09 eV"}}}, "run_times": {"this_calculation": ["Our DFT code, G₀W₀@r²SCAN quasiparticle energies with their ground state, 3 runs (18 atoms): from 25 s (2×2×2 k-mesh, 609 bands, 100 eV screening cutoff) to 49 s (2×2×2 k-mesh, 657 bands, 105 eV screening cutoff) on 4 vCPUs (AMD EPYC), summing to 1.8 min.", "Our DFT code, G₀W₀@r²SCAN quasiparticle energies with their ground state, 2 runs (18 atoms): 14 s (25 k-points, 609 bands, 100 eV screening cutoff) and 33 s (2×2×2 k-mesh, 1,213 bands, 165 eV screening cutoff) on 16 vCPUs (AMD EPYC).", "Our DFT code, G₀W₀@r²SCAN quasiparticle energies with their ground state (18 atoms, 2×2×2 k-mesh, 2,316 bands, 260 eV screening cutoff): 63 s on 60 vCPUs (AMD EPYC).", "Our DFT code, r²SCAN single point with band energies, 2 runs (18 atoms, 36 k-points): 8 s (bands at 11 k-points) and 9 s (bands at 3 k-points) on 4 vCPUs (AMD EPYC).", "Our DFT code, r²SCAN+SOC single point with band energies (18 atoms, 36 k-points, with a search for the band edges over many further k-points): 14 s on 16 vCPUs (AMD EPYC)."]}}